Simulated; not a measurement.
{"formula": "SrSc2(SeO3)4", "space_group": "P-1", "property": "point defect", "of": {"defect": "Sm on Sr's site"}, "method": {"name": "HSE06 supercell at one k-point, with the atoms held where r²SCAN left them after a search in PBEsol, and corrected for its size, with the 4f electrons of Sm held in the core, as many as Sm³⁺ has", "program": "VASP 6.6.1, with our DFT code for the band gap and the permittivities, and pydefect 0.10.1 for the correction", "known_error": "This sort of defect wasn't checked systematically, but donors' levels deeper than 0.1 eV were 0.3 eV from measured ones on average, and anion vacancies' 0.5 eV; any level at which the 4f shell of Sm gains or loses an electron is missing, and so is any charge that needs one."}, "notes": ["Charges from +1 to −3 were calculated, in a supercell of 76 atoms whose images lie 10.6 Å apart. There, at one mean-value k-point, away from Γ, VASP relaxed 20 defect structures with PBEsol, and then, with r²SCAN, the best at each charge that the defect held. A relaxation stops, often at its first step in the second functional, once it is predicted to gain under 4 meV more in the first or 8 meV in the second, and that gain is counted. One that runs out of steps may have up to 50 meV left. The size correction (after Kumagai and Oba) uses a static permittivity of 9 to 46 by axis.", "This Sm has its usual valence at a charge of +1, so at −1 and −3 the last electrons may be trapped on the host's atoms beside it. Only the nearest neighbours are listed, so longer bonds may be left out.", "The remaining notes are on the crystal's structure and ground state.", "The gap in r²SCAN is typically 20 to 30% too narrow, by our tests."], "caution": "Some of these results are doubtful; see the notes after them.", "values": {"host_band_gap_eV": 5.63, "stable_charges": [1, -1, -3], "transition_levels": [{"charges": "+1/-1", "above_valence_band_eV": 3.39, "below_conduction_band_eV": 2.24}, {"charges": "-1/-3", "above_valence_band_eV": 4.03, "below_conduction_band_eV": 1.59}]}, "structure": {"cell": {"a": 5.323, "b": 7.026, "c": 7.769, "alpha": 85.86, "beta": 89.14, "gamma": 84.6}, "sites": [["Sr", "1a", 0, 0, 0], ["Sc", "1b", 0, 0, 0.5], ["Sc", "1e", 0.5, 0.5, 0], ["Se", "2i", 0.0111, 0.5472, 0.7337], ["Se", "2i", 0.478, 0.1924, 0.6921], ["O", "2i", 0.023, 0.7098, 0.5642], ["O", "2i", 0.1489, 0.6528, 0.8983], ["O", "2i", 0.2365, 0.9385, 0.2835], ["O", "2i", 0.2837, 0.0168, 0.6795], ["O", "2i", 0.3016, 0.4285, 0.2198], ["O", "2i", 0.4161, 0.2388, 0.9029]], "relaxed_in": "r²SCAN", "starting_structure": "a guess, made by putting other elements into another crystal's structure, and relaxing or resizing it with learned potentials"}, "ground_state": {"method": "r²SCAN", "program": "our DFT code", "energy_above_hull_meV_per_atom": 2, "magnetic_order": "none"}, "notes_on_the_results": {"notes": ["VASP then ran HSE06 on five of the defect's structures and on the perfect cell, with the atoms held. Those are the states that were stable in r²SCAN or might become so, and the hybrid hasn't tested any other charge. The valence-band top is the perfect cell's highest level, moved by r²SCAN's step from its k-point to the true top, and the gap of 5.6 eV is HSE06's by our DFT code.", "As the Fermi level rises through the gap, the defect's charge goes from +1 to −1, then −3. (+1/−1) lies 3.39 eV above the valence-band top and 2.24 eV below the conduction-band bottom. It takes more than one electron at once (negative U), and there the charge 0 lies 0.46 eV higher. (−1/−3) lies 4.03 eV above the valence-band top and 1.59 eV below the conduction-band bottom. It takes more than one electron at once (negative U), and there the charge −2 lies 0.18 eV higher.", "Counting from the valence-band top, the study from r²SCAN's energies, in the same gap, has (+1/−1) at 3.28 eV; (−1/−3) at 3.90 eV.", "At a charge of +1, it has 7 O at 2.40 to 2.68 Å, where Sr had 8 O at 2.54 to 2.96 Å (of which 2 O are now 3.73 to 3.82 Å away), and lies 0.7 Å off the site. At a charge of −1, it has 6 O at 2.13 to 2.56 Å, where Sr had 8 O at 2.54 to 2.96 Å (of which 2 O are now 3.81 to 3.98 Å away), and lies 0.8 Å off the site, and one Se atom has moved 0.8 Å away from the defect's site. At a charge of −3, it has 6 O at 2.09 to 2.68 Å, where Sr had 8 O at 2.54 to 2.96 Å (of which 2 O are now 3.72 to 4.17 Å away), and lies 0.7 Å off the site, and 2 O atoms have moved 0.8 to 0.9 Å off their sites.", "At a charge of −3 at least one starting structure didn't settle, or rearranged the whole cell, and is left out. The 4f electrons of Sm are held in the core, so any band edge, level or trapping that they would bring is left out.", "In the study in r²SCAN, the last electron at a charge of −3 is bound hardly more deeply, if at all, than one that traps itself in the perfect crystal, which gains 1.65 eV with its self-interaction avoided. So it may belong or pass to the host, and that charge may not be stable. HSE06 often makes so wide a gap too narrow, by a few tenths of an eV or, in the widest, by over 2 eV, so levels may lie further from one edge or both than is given, and one just inside the true gap may be missed."]}, "run_times": {"this_property": ["Our DFT code, r²SCAN single point (19 atoms, 36 k-points): 10 s on 4 vCPUs (Intel Xeon).", "Our DFT code, HSE06 single point with band energies (19 atoms, 24 k-points, bands at 4 k-points): 1.9 min on 16 vCPUs (AMD EPYC).", "Our DFT code, r²SCAN single point with band energies (19 atoms, 64 k-points, bands at 4 k-points): 9 s on 16 vCPUs (AMD EPYC).", "Our DFT code, r²SCAN DFPT Γ-point phonons, permittivity and Born charges with their ground state (19 atoms, 36 k-points, further k-points of its own for the field's response): 46 s on 16 vCPUs (AMD EPYC).", "pydefect, finite-size charge corrections, 24 runs: 2 to 5 s each on 4 vCPUs (AMD EPYC), summing to 85 s.", "Its runs, timed or not, include those on the perfect crystal, and the semilocal search for the defect's structures."]}}